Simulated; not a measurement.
{"formula": "LaPd2As2", "space_group": "I4/mmm", "property": "relaxed structure and formation energy", "method": {"name": "r²SCAN", "program": "dft", "known_error": "On compounds other than oxides and halides in our tests, it missed measured formation enthalpies by 0.06 eV per atom and volumes by 1.6% on average. Its competing phases and elements may have used any of our builds. Put on one zero, their energies agreed within 0.13 meV per atom in nine of ten, but about one magnetic run in fifty ended in another state."}, "notes": ["A learned potential took the relaxation's first steps, and DFT finished it. No distortion of lower symmetry was looked for, except any that an order of spins or orbitals brings, so the crystal may be unstable against one.", "The hull is built from a list of measured and predicted phases of these elements, in the same method. Most of those were relaxed by a learned potential and then loosely by DFT, which in a few left the potential's cell as it was.", "In our tests the cohesive energies of 22 transition metals missed by 0.4 eV per atom on average, and a compound carries its elements' errors in proportion.", "The states at the Fermi level are averaged over about 0.1 eV.", "The formation energy is relative to double hcp La, fcc Pd (ferromagnetic in r²SCAN, unlike the real metal; the moments lower that metal by about 10 meV per Pd atom) and black As (not its usual form).", "A real form can lie above another if it is made at high pressure or temperature. DFT can also misrank two forms, as r²SCAN puts rutile above anatase, and hcp Co above bcc."], "structure": {"cell": {"a": 4.338, "c": 10.406}, "sites": [["La", "2a", 0, 0, 0], ["Pd", "4d", 0, 0.5, 0.25], ["As", "4e", 0, 0, 0.3794]], "relaxed_in": "r²SCAN", "before_relaxation": {"source": "a calculated one from the Materials Project", "space_group": "I4/mmm", "cell": {"a": 4.33, "c": 10.443}, "sites": [["La", "2a", 0, 0, 0], ["Pd", "4d", 0, 0.5, 0.25], ["As", "4e", 0, 0, 0.3796]]}}, "values": {"formation_energy_eV_per_atom": -0.989, "energy_above_hull_meV_per_atom": 24, "cohesive_energy_eV_per_atom": 4.56, "band_gap_eV": 0.0, "states_at_fermi_level_per_eV_per_atom": 0.3, "unenhanced_sommerfeld_coefficient_mJ_per_K2_per_mol_of_atoms": 0.71, "density_g_per_cm3": 8.51, "volume_Å3_per_atom": 19.58, "magnetic_order": "none", "dimensions_of_bonding": 3, "is_polar": false, "nearest_neighbours_Å": {"As–As": 2.51, "Pd–As": 2.55, "La–As": 3.31}, "neighbours": {"La": "8 As at 3.31 Å and 8 Pd at 3.39 Å [2 more As at 3.95 Å]", "Pd": "4 As at 2.55 Å, 4 Pd at 3.07 Å and 4 La at 3.39 Å [PdAs₄ tetrahedron, angles 106 to 116°]", "As": "1 As at 2.51 Å, 4 Pd at 2.55 Å and 4 La at 3.31 Å"}, "lowest_mixture_of_other_formulas": [{"formula": "LaPd3As2", "space_group": "C2/m", "share_of_atoms": 0.72, "formation_energy_eV_per_atom": -0.926, "structure_is_by_analogy": true}, {"formula": "LaAs", "space_group": "Fm-3m", "share_of_atoms": 0.16, "formation_energy_eV_per_atom": -1.838, "structure_is_from": "the Materials Project"}, {"formula": "PdAs2", "space_group": "Pa-3", "share_of_atoms": 0.12, "formation_energy_eV_per_atom": -0.345, "structure_is_from": "the Materials Project"}], "energy_above_that_mixture_meV_per_atom": 12}, "measured": ["The measured superconducting critical temperature is 1 K, by magnetisation and resistivity (Ganesanpotti et al., Journal of Alloys and Compounds, 2014).", "Measured: Sommerfeld coefficient 1.11 mJ/(K²·mol of atoms) (ThCr2Si2 type, collapsed tetragonal, specific heat).", "Measured: band gap 0 eV (ThCr2Si2 type, collapsed tetragonal, a metal, no gap)."], "notes_on_the_results": {"notes": ["Through its 8 As, La shares faces with 4 La, edges with 4 La and 8 Pd, and corners with 16 Pd. Through its 4 As, Pd shares edges with 4 La and 4 Pd, and corners with 8 La and 4 Pd (Pd–As–Pd 116°).", "The crystal lies 24 meV per atom above another structure of this formula, one built by analogy with a form of LaNi₂As₂, in space group P4/nmm. That structure has a formation energy of −1.013 eV per atom and 19.7 Å³ per atom, and is listed with 10 atoms in its primitive cell. On its own mesh of k-points, that structure's gap is zero in r²SCAN.", "The relaxed crystal is itself among the listed phases, one from the Materials Project, and the Materials Project or the COD lists a sample in its space group.", "No lower state came from starting with parallel spins."]}, "run_times": {"relaxation_and_ground_state": ["r²SCAN single point, 5 runs (5 atoms): from 5 s (400 k-points, light settings) to 12 s (864 k-points) on 4 vCPUs, summing to 37 s.", "r²SCAN relaxation (5 atoms, 400 k-points, 5 steps): 13 s on 4 vCPUs (Intel Xeon).", "r²SCAN single point with band energies (5 atoms, 512 k-points, bands at 199 k-points): 11 s on 4 vCPUs (AMD EPYC).", "Together these used 4.1 vCPU-minutes."]}}